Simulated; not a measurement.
{"formula": "BaNdAgTe2Se", "space_group": "Cmcm", "property": "electric field gradients and quadrupole couplings", "method": {"name": "r²SCAN+rVV10", "program": "our DFT code", "known_error": "In our tests on 74 crystals, 83 quadrupole couplings of various elements lay typically 10% from the measured ones, and within 25% four times in five, though small ones can be far off."}, "notes": ["The gradients are for atoms at rest. Vzz is the tensor's principal value of largest size. A coupling is the size of eQVzz/h, for the isotope's tabulated quadrupole moment Q (Stone, IAEA, INDC(NDS)-0833, 2021).", "Spin–orbit coupling is left out, which can move the gradients at and beside Te. In our tests it moved some heavy elements' by next to nothing, and Bi's in Bi₂Se₃ by over half.", "Any hyperfine field from the 4f moments of Nd is left out.", "The remaining notes are on the crystal's structure and ground state.", "Nd is calculated as trivalent, with its 4f electrons held in the core, so their moment and levels are left out. Its PAW file is pslibrary's, regenerated with an added f projector that was set by agreement with VASP.", "r²SCAN+rVV10 puts Cu's and Ag's filled d levels too high, so such a compound's gap is typically 0.6 to 1.1 eV too narrow, and can close.", "With spin–orbit coupling a gap in r²SCAN+rVV10 is usually too narrow, so it needn't be nearer the real one than the gap without.", "The ground state's values with spin–orbit coupling are our DFT code's without it, plus the changes that VASP finds in r²SCAN, since our DFT code can't add it with our PAW files that hold 4f electrons in the core."], "caution": "Some of these results are doubtful; see the notes after them.", "structure": {"cell": {"a": 4.507, "b": 14.878, "c": 11.127}, "sites": [["Ag", "4c", 0, 0.4737, 0.25], ["Ba", "4c", 0, 0.7356, 0.25], ["Nd", "4a", 0, 0, 0], ["Te", "8f", 0, 0.3552, 0.0563], ["Se", "4c", 0, 0.0745, 0.25]], "relaxed_in": "r²SCAN+rVV10", "starting_structure": "a calculated one from the Open Quantum Materials Database"}, "values": {"sites": {"Ag": {"Vzz_1e21_V_per_m2": -1.23, "asymmetry": 0.31}, "Ba": {"Vzz_1e21_V_per_m2": -1.3, "asymmetry": 0.64, "Vzz_axis": "along a", "isotope": "137Ba", "quadrupole_coupling_size_MHz": 7.43, "highest_NQR_line_MHz": 3.96}, "Nd": {"Vzz_1e21_V_per_m2": null}, "Te": {"Vzz_1e21_V_per_m2": 14.2, "asymmetry": 0.01}, "Se": {"Vzz_1e21_V_per_m2": 9.3, "asymmetry": 1.0}}}, "ground_state": {"method": "r²SCAN+rVV10", "program": "our DFT code", "energy_above_hull_meV_per_atom": 0, "magnetic_order_without_4f_moments": "none"}, "notes_on_the_results": {"notes": ["In 10²¹ V/m², Vzz comes out as −2.51 (asymmetry 0.54) at Nd. That isn't given as a value, since the 4f electrons are frozen as a round shell, which leaves out their own gradient.", "Where the asymmetry is near 1, Vzz's sign and axis say little.", "The remaining notes are on the crystal's structure and ground state.", "The ground state's band edges weren't searched for again with spin–orbit coupling, so its gap with that may be too wide."]}, "run_times": {"this_property": ["Our DFT code, r²SCAN+rVV10 single point with electric field gradients (12 atoms, 120 k-points): 25 s on 4 vCPUs (AMD EPYC)."]}}